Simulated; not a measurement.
{"property": "migration barrier, by several methods", "host": "SiC", "host_structure": "3C", "defect": "interstitial Pd", "charge": 1, "unpaired_electrons": 1, "definition": "The highest point of the lowest path that was found on which the guest can travel without end in at least one direction, counted from the defect's lowest form (a form is a relaxed local minimum), at a fixed charge and spin. As for diffusion in equilibrium, the path needn't pass through that form, though a guest that starts there has to get out of it first. The guest may take a host atom's site while that atom stays beside it (within 3.3 Å for the lowest form, unless the path has a lower one, and about 4.7 Å on the way, or 0.3 Å more in the larger cell). It leaves out the energy to form the defect, and any trapping at others. That path is r²SCAN's, for travel in all three dimensions. A rough first look in r²SCAN tried the charges +2, +1 and 0. This one was taken as the lowest of those over part of the gap. It needn't be the stable one at a given Fermi level.", "in_every_method": "The structures are r²SCAN's, in fixed supercells on the host's r²SCAN lattice, and the other methods' values are at those. A method shares the doubts of those that it builds on. There is no zero-point, thermal or spin–orbit term, and the two functionals have no added dispersion term. The number of unpaired electrons is held. A charged cell has a uniform background, and no correction, which would nearly cancel in a barrier.", "check_against_measurements": "Only the two functionals were set against measurements of anything like this defect. The search can miss a lower form or path, which no later method would mend, and a measured barrier can include trapping or be along a harder direction.", "methods": [{"method": "r²SCAN", "program": "dft", "how": "Plane-wave PAW DFT, on the host's r²SCAN lattice, with the supercell fixed and all atoms free. Forms were relaxed from many starts and joined by climbing-image elastic bands, in r²SCAN at 420 eV, in 128 sites with one mean-value k-point. The search then went on from its low forms and hops in 250 sites with one mean-value k-point. In all it took 63 relaxations and 52 bands in r²SCAN. r²SCAN's barrier is from single points on the deciding structures, at 520 eV with 2×2×2 k-points. Those runs were made earlier, and aren't among the times below.", "known_error": "It missed 10 loosely measured barriers of interstitials, most in nitrides, by 0.43 eV on average (at worst 1.15 too low).", "barrier_eV": 1.5}, {"method": "HSE06", "program": "dft", "how": "r²SCAN's value, plus the change from r²SCAN to HSE06 in self-consistent single points, in 128 sites at 520 eV with one mean-value k-point.", "known_error": "With its own structures it did about as well as r²SCAN on those.", "barrier_eV": 1.52}, {"method": "RPA+ on r²SCAN's orbitals", "program": "dft", "how": "r²SCAN's value, plus the change from r²SCAN to exact exchange with random-phase correlation and a local short-range correction, evaluated once on r²SCAN's orbitals. That is for the whole cell of 128 sites at 500 eV, without the cores' correlation, at the one k-point (½, ½, 0).", "known_error": "It wasn't checked on this sort of defect, and was no nearer than r²SCAN to other guests' measured barriers. Another k-point moved its change by up to 0.24 eV in a test with a small gap, and by 0.03 or less in four others.", "doubts": ["Some of these results are doubtful; see the notes after them."], "barrier_eV": 1.54, "each_run_with_its_scf": ["33.3 minutes on 32 vCPUs, with 31 GiB", "32.4 minutes on 32 vCPUs, with 31 GiB"], "notes_on_the_results": {"doubts": ["The program warned of lost_moment, as given below."]}}, {"method": "RPA+ on HSE06's orbitals", "program": "dft", "how": "HSE06's value, plus the change from HSE06 to exact exchange with random-phase correlation and a local short-range correction, evaluated once on HSE06's orbitals. That is for the whole cell of 128 sites at 500 eV, without the cores' correlation, at the one k-point (½, ½, 0).", "known_error": "It wasn't checked on this sort of defect, and was no nearer than r²SCAN to other guests' measured barriers. Other k-points moved its change by up to 0.05 eV in five hops in Si and Ge.", "doubts": ["Some of these results are doubtful; see the notes after them."], "barrier_eV": 1.53, "each_run_with_its_scf": ["54.2 minutes on 60 vCPUs, with 50 GiB", "44.3 minutes on 60 vCPUs, with 50 GiB"], "notes_on_the_results": {"doubts": ["The program warned of lost_moment, as given below."]}}, {"method": "CCSD(T) embedded in RPA+", "program": "dft", "how": "The value in RPA+ on HSE06's orbitals, plus the change when coupled cluster with singles, doubles and perturbative triples replaces it for a region around the defect, in the same cell and at the same k-point. It keeps about 8 to 11 virtual natural orbitals for each occupied one, with an MP2 correction for more. The rest of the crystal stays in RPA+.", "known_error": "It wasn't checked on this sort of defect, and was no nearer than r²SCAN to other guests' measured barriers. A larger region or more virtual orbitals moved it by up to 0.03 eV in five simple closed-shell hops.", "why_null": "It wasn't run, since a region of whole shells, with all the nearest neighbours of the atoms that change, would have over about 33 occupied orbitals, the limit that was set for these machines' memory.", "barrier_eV": null}], "warnings_in_those_runs": {"lost_moment": "An atom or the cell lost its initial magnetic moment."}, "structures": {"about": "r²SCAN's places in the smaller cell, in Å, of the atoms near the change, at the minimum and then at the saddle, where like atoms are paired by nearness. The saddle needn't lie beside the minimum, so the arrows needn't show a single hop, and an atom's periodic image may be nearer to the guest than the place that is shown.", "unit_cell_ang": [[4.356, 0.0, 0.0], [0.0, 4.356, 0.0], [0.0, 0.0, 4.356]], "supercell_ang": [[0.0, 8.713, 8.713], [8.713, 0.0, 8.713], [8.713, 8.713, 0.0]], "atoms": ["Pd 0.00 0.00 0.00 → 0.85 0.84 0.72", "C -1.36 1.33 0.52 → -1.19 1.18 0.50", "C 1.33 -1.35 0.73 → 1.20 -1.31 0.74", "Si 0.29 -0.32 2.10 → 0.22 -0.42 2.24", "Si 0.07 2.26 -0.43 → -0.07 2.28 -0.60", "Si 2.38 -0.11 -0.40 → 2.38 -0.16 -0.50", "C 1.21 1.02 -1.55 → 1.17 1.03 -1.59", "C -1.04 -1.23 -1.55 → -1.00 -1.18 -1.47", "Si 2.25 2.07 1.79 → 2.32 2.13 1.87", "Si -2.28 -0.09 -0.43 → -2.12 -0.09 -0.42", "C 1.17 3.19 0.72 → 1.15 3.21 0.69", "C 1.21 1.00 2.95 → 1.23 0.97 3.08", "Si 0.08 -2.40 -0.40 → 0.06 -2.30 -0.38", "C 3.37 0.99 0.72 → 3.38 0.98 0.71", "Si 0.08 -0.10 -2.65 → 0.07 -0.10 -2.60"]}, "run_times": ["r²SCAN single point, in the DFT code, 2 runs (129 atoms): 18 to 19 s each on 16 vCPUs (AMD EPYC).", "HSE06 single point, in the DFT code, 2 runs (129 atoms): 81 to 90 s each on 16 vCPUs (AMD EPYC).", "RPA+ single point on r²SCAN's orbitals, in the DFT code, 2 runs (129 atoms): 1,947 to 1,998 s each on 32 vCPUs (AMD EPYC).", "RPA+ single point on HSE06's orbitals, in the DFT code, with no result, 2 runs (129 atoms): 1,013 to 1,080 s each on 32 vCPUs (AMD EPYC).", "RPA+ single point on HSE06's orbitals, in the DFT code, 2 runs (129 atoms): 2,659 to 3,255 s each on 60 vCPUs (Intel Xeon)."]}